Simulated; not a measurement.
{"formula": "Mg4MnTe4Se", "space_group": "I-4", "property": "band gap and magnetic moments under pressure", "method": {"name": "r²SCAN+rVV10, from cells of slightly less and more volume with the shape and atoms relaxed, at 0 K", "program": "dft", "known_error": "In our tests of r²SCAN on nine mostly stiff crystals without moments, the gap's dE/d ln V was on average 1.0 eV from the measured one and its dE/dP 7 meV per GPa, though a soft crystal's error per GPa can be many times that, and those tests say nothing of a magnet's slopes."}, "notes": ["The slopes leave out spin–orbit coupling, which can change them.", "The remaining notes are on the crystal's structure and ground state.", "Without a U, the gap in r²SCAN+rVV10 of a compound with moments on an open d shell can be several times too narrow.", "With spin–orbit coupling a gap in r²SCAN+rVV10 is usually too narrow, so it needn't be nearer the real one than the gap without.", "r²SCAN+rVV10 can choose the wrong magnetic order, or give one to a crystal that really has none."], "caution": "The crystal's structure or ground state is in some doubt; see the notes after the results.", "values": {"gap_slope_with_pressure_meV_per_GPa": null, "gap_slope_with_log_volume_eV": null, "least_direct_gap_slope_with_log_volume_eV": 1.65, "log_moment_slope_with_log_volume": 0.04, "hydrostatic_bulk_modulus_GPa": 41.7}, "structure": {"cell": {"a": 9.968, "c": 6.315}, "sites": [["Mg", "8g", 0.0946, 0.3089, 0.4828], ["Mn", "2a", 0, 0, 0], ["Te", "8g", 0.0989, 0.7985, 0.7536], ["Se", "2c", 0, 0.5, 0.25]], "relaxed_in": "r²SCAN+rVV10", "starting_structure": "a calculated one, made by putting other elements into a structure from the Materials Project or the Crystallography Open Database and relaxing it with the learned potential PET-OMat"}, "ground_state": {"method": "r²SCAN+rVV10", "program": "dft", "energy_above_hull_meV_per_atom": 21, "band_gap_eV": 2.63, "band_gap_with_spin_orbit_eV": 2.44, "magnetic_order": "antiferromagnetic"}, "notes_on_the_results": {"notes": ["With 2% less and more volume (steps of 0.02 in ln V), and the shape and atoms relaxed, in the same magnetic order, the pressure changes by +0.87 and −0.80 GPa, which is a bulk modulus of 41.7 GPa. Each 1% of volume changes a by 0.34% and c by 0.32%.", "The r²SCAN+rVV10 gap changes by −31 meV when squeezed and by +22 meV when stretched. Those make no single slope, as the bottom of the conduction bands moves to another k-point when squeezed. The squeezed side alone gives a dE/d ln V of 1.56 eV and the stretched side 1.11, and neither counts as a result.", "The least direct gap changes by −35 meV when squeezed and by +31 meV when stretched, so its dE/d ln V is 1.65 eV and its dE/dP is −39.5 meV per GPa.", "The integral of the spin density's size, which is 0.50 μB per atom, changes by −0.08% when squeezed and by +0.08% when stretched, so d ln m/d ln V is 0.04.", "The remaining notes are on the crystal's structure and ground state.", "The ground state's band edges weren't searched for again with spin–orbit coupling, so its gap with that may be too wide."]}, "run_times": {"this_property": ["r²SCAN+rVV10 relaxation in a fixed cell, 5 runs (20 atoms, 72 k-points, spin-polarised): from 26 s (1 step) to 56 s (3 steps) on 16 vCPUs (AMD EPYC), summing to 3.6 min.", "r²SCAN+rVV10 single point with band energies, 3 runs (20 atoms, 72 k-points, bands at 48 k-points, spin-polarised): 44 to 50 s each on 16 vCPUs (AMD EPYC), summing to 2.3 min.", "Together these used 94 vCPU-minutes."]}}